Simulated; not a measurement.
{"formula": "Sr(OH)Cl·2H2O", "space_group": "P4/nmm", "property": "refractive index and optical absorption", "method": {"name": "r²SCAN+rVV10 by independent particles, moved to HSE06's gap, without excitons, local fields, phonons or spin–orbit coupling", "program": "dft", "known_error": "In our tests on 54 crystals with direct gaps over 1.2 eV, it missed the refractive index measured below the gap by 3% on average, while Abbe numbers were about a quarter too high, and absorption near the edge was often only half the measured."}, "notes": ["Local fields would lower the index and the absorption most for light polarised perpendicular to its layers. In our tests on four layered semiconductors, that index less the one within the layers was 0.2 to 0.6 too high, so a large birefringence may be half the real one, and a small one many times too small or of the wrong sign.", "The onsets share the error of HSE06's gap. In our tests on 19 crystals other than halides to which it gave over 6 eV, HSE06 missed the measured gap, mostly an edge of absorption, by 0.65 eV on average, and was usually too narrow.", "The remaining notes are on the crystal's structure and ground state.", "The gap in r²SCAN+rVV10 is typically 20 to 30% too narrow, by our tests."], "values": {"refractive_index_at_long_wavelengths": 1.62, "electronic_permittivity": 2.64, "refractive_index_at_589_nm": 1.64, "refractive_index_at_589_nm_by_polarisation": {"across c": 1.64, "along c": 1.63}, "birefringence_at_long_wavelengths": 0.007, "birefringence_at_589_nm": 0.009, "abbe_number": 63, "onset_of_direct_absorption_at_1_per_μm_eV": 6.87, "onset_above_band_gap_eV": 0.03, "onset_of_direct_absorption_at_10_per_μm_eV": 8.35, "direct_absorption_at_589_nm_per_μm": 0, "efficiency_of_an_ideal_solar_cell_0.5_μm_thick_by_direct_absorption_percent": 0.0}, "structure": {"origin_choice": 2, "cell": {"a": 4.338, "c": 11.004}, "sites": [["Sr", "2c", 0.25, 0.25, 0.1787], ["O", "2c", 0.25, 0.25, 0.5642], ["O", "4f", 0.75, 0.25, 0.3118], ["H", "2c", 0.25, 0.25, 0.4769], ["H", "8i", 0.25, 0.5663, 0.6321], ["Cl", "2c", 0.25, 0.25, 0.9083]], "relaxed_in": "r²SCAN+rVV10", "starting_structure": "a calculated one from the Open Quantum Materials Database"}, "ground_state": {"method": "r²SCAN+rVV10", "program": "dft", "energy_above_hull_meV_per_atom": 2, "magnetic_order": "none"}, "notes_on_the_results": {"notes": ["Every transition is moved up by 1.12 eV, which makes the least direct gap 6.84 eV, as in HSE06. That is also its band gap.", "The transition across r²SCAN+rVV10's least direct gap, at Γ, is allowed: its Kane energy 2|p|²/m is 3.33 eV, as a mean over polarisations (5.0 across c and 0.00 along c). That is summed over the 2 transitions within about 0.03 eV of the lowest.", "Some polarisation reaches 1 per μm at 6.86 eV, and at 7.37 eV all of them do, a spread of 0.52 eV. By axis, it is first reached at 6.86 eV across c and 7.37 eV along c.", "Up to 14 eV, the mean ε₂, smoothed by 0.1 eV, has peaks of 4.0 at 9.5 eV, 4.3 at 10.1 eV and 1.9 at 13.0 eV."]}, "run_times": {"this_property": ["HSE06 single point with band energies (20 atoms, 36 k-points, bands at 3 k-points): 13 s on 16 vCPUs (Intel Xeon).", "r²SCAN+rVV10 single point with independent-particle optics (20 atoms, 100 k-points, 50-point k-mesh for the optics, 103 bands, k·p interpolation between the k-points): 50 s on 4 vCPUs (Intel Xeon).", "r²SCAN+rVV10 single point with independent-particle optics (20 atoms, 100 k-points, 1 k-point for the optics, 47 empty bands): 22 s on 4 vCPUs (Intel Xeon).", "Together these used 8.3 vCPU-minutes."]}}